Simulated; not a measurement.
{"formula": "RbHgAuS2", "space_group": "P2/c", "property": "orbital make-up of the electronic states", "method": {"name": "r²SCAN+rVV10, with Löwdin's projections of the states", "program": "our DFT code", "known_error": "In our tests on 61 crystals, our DFT code and VASP agreed within 0.05 eV on a centre and 1 point on a share nine times in ten, but another choice of orbitals often changes a share by 10 to 60% of itself, and typically moves a centre by 0.1 eV, or by 0.3 for an early metal's d and 0.7 for a metal's p."}, "notes": ["Our DFT code projects the states on free atoms' orbitals, made orthogonal by Löwdin's method, and our own script averages over energy, so counts and shares are approximate.", "A shell's centre is the mean energy of the middle 80% of its filled states, over all its element's atoms, and its marks are the means around their 10% and 90% points. Its count includes its share of the bonds, so a formally empty shell has one too.", "Energies are from the valence-band top, and states are counted down to −12 eV, or −17 for Rb 4p, Hg 5d and S 3p. A shell may have gaps between its marks, so its centre is a mean and needn't be a level. Weight in a distant band can pull a mark far out, and the centre too.", "The shares of the highest filled and the lowest empty state are means over any states that are degenerate with them. Those within 0.3 eV can differ, since a flatter band nearby can outweigh that state.", "These states are calculated without spin–orbit coupling, which would split Au 5d, Hg 5d and Rb 4p.", "The remaining notes are on the crystal's structure and ground state.", "The gap in r²SCAN+rVV10 is typically 20 to 30% too narrow, by our tests."], "caution": "Some of these results are doubtful; see the notes after them.", "values": {"filled_shells": {"Rb 4p": {"electrons_per_atom": 6.0, "centre_eV": -11.02, "lower_mark_eV": -11.1, "upper_mark_eV": -10.9}, "Hg 5d": {"electrons_per_atom": 10.0, "centre_eV": -6.73, "lower_mark_eV": -7.1, "upper_mark_eV": -5.2}, "Au 5d": {"electrons_per_atom": 9.5, "centre_eV": -3.47, "lower_mark_eV": -5.2, "upper_mark_eV": -1.8}, "S 3p": {"electrons_per_atom": 5.0, "centre_eV": -2.76, "lower_mark_eV": -6.0, "upper_mark_eV": -0.8}}, "shares_within_0.3_eV_of_the_valence_band_top_percent": {"S 3p": 75, "Au 5d": 15, "Hg 5d": 7, "the rest": 3}, "shares_within_0.3_eV_of_the_conduction_band_bottom_percent": {"S 3p": 33, "Au 5d": 3, "Hg 5d": 1, "the rest": 63}, "shares_of_the_highest_filled_state_percent": {"S 3p": 76, "Au 5d": 15, "Hg 5d": 7, "the rest": 2}, "shares_of_the_lowest_empty_state_percent": {"S 3p": 19, "Au 5d": 10, "Hg 5d": 1, "the rest": 69}}, "structure": {"cell": {"a": 6.958, "b": 5.684, "c": 7.209, "beta": 107.03}, "sites": [["Rb", "2e", 0, 0.2887, 0.25], ["Hg", "2f", 0.5, 0.985, 0.25], ["Au", "2b", 0.5, 0.5, 0], ["S", "4g", 0.2682, 0.1987, 0.9398]], "relaxed_in": "r²SCAN+rVV10", "starting_structure": "a calculated one from the Alexandria database"}, "ground_state": {"method": "r²SCAN+rVV10", "program": "our DFT code", "energy_above_hull_meV_per_atom": 20, "magnetic_order": "none"}, "notes_on_the_results": {"notes": ["The highest energy at which Rb 4p holds most of the states is −10.89 eV, and the next band begins 3.60 eV above that.", "The rest of the states lies in shells that aren't named, such as most elements' outer s, or in no orbital, as between the atoms. At the conduction-band bottom it is so large that the named shells are a poor description. Most metals' empty p shells aren't projected on, so their neighbours' counts and shares take in part of that weight."]}, "run_times": {"this_property": ["Our DFT code, r²SCAN+rVV10 single point with density of states (10 atoms, 80 k-points, 720-point k-mesh for the density of states): 32 s on 16 vCPUs (Intel Xeon)."]}}